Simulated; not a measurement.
{"formula": "Y6MnTe2", "space_group": "P-62m", "property": "electric field gradients and quadrupole couplings", "method": {"name": "r²SCAN+rVV10", "program": "dft", "known_error": "In our tests on 74 crystals, none a known magnet or with a U, 83 quadrupole couplings lay typically 10% from the measured ones, but small ones can be far off, and in four salts with nearly degenerate d orbitals Fe's Mössbauer splittings were mostly 1.6 to 3 times too large."}, "notes": ["The gradients are for atoms at rest. Vzz is the tensor's principal value of largest size. A coupling is the size of eQVzz/h, for the isotope's tabulated quadrupole moment Q (Stone, IAEA, INDC(NDS)-0833, 2021). A site's number counts its element's sites in the structure's order.", "Spin–orbit coupling is left out, which can move the gradients at and beside Te. In our tests it moved some heavy elements' by next to nothing, and Bi's in Bi₂Se₃ by over half.", "The gradients are those of the magnetic state, whose order, uneven filling of the orbitals or slight distortion can give a site a gradient or an asymmetry that the structure's symmetry forbids. Where it makes a site's atoms differ, the largest is given. An NQR line leaves out the hyperfine field of that order, which would split it.", "The remaining notes are on the crystal's structure and ground state.", "r²SCAN+rVV10 can give a metal moments that are too large, or that the real one lacks, and can choose the wrong order."], "caution": "Some of these results are doubtful; see the notes after them.", "values": {"sites": {"Y1": {"Vzz_1e21_V_per_m2": -5.97, "asymmetry": 0.37}, "Y2": {"Vzz_1e21_V_per_m2": -3.56, "asymmetry": 0.23}, "Mn": {"Vzz_1e21_V_per_m2": 2.6, "asymmetry": 0.0, "Vzz_axis": "along c", "isotope": "55Mn", "quadrupole_coupling_size_MHz": 20.8, "highest_NQR_line_MHz": 6.23}, "Te": {"Vzz_1e21_V_per_m2": -4.18, "asymmetry": 0.0}}}, "structure": {"cell": {"a": 8.266, "c": 4.18}, "sites": [["Y", "3f", 0.3978, 0, 0], ["Y", "3g", 0.758, 0, 0.5], ["Mn", "1a", 0, 0, 0], ["Te", "2d", "1/3", "2/3", 0.5]], "relaxed_in": "r²SCAN+rVV10", "starting_structure": "a calculated one, made by putting other elements into a structure from the Materials Project or the Crystallography Open Database and relaxing it with the learned potential PET-OMat"}, "ground_state": {"method": "r²SCAN+rVV10", "program": "dft", "energy_above_hull_meV_per_atom": 5, "magnetic_order": "ferrimagnetic"}, "notes_on_the_results": {"notes": ["By Löwdin's projections, Mn's d orbitals hold 5.61 electrons, and dxy + dx²−y² − (dxz + dyz)/2 − dz² is −0.12, with z along the axis of Vzz. These counts move charge from anions to cations, so they compare only between sites with like neighbours, and to about 0.03 electron. A positive imbalance makes Vzz more positive, but uneven p orbitals, which aren't counted, often outweigh it.", "At Y1, Y2 and Te, a coarser mesh of k-points may change the gradient by up to a quarter, or by 0.04 × 10²¹ V/m² where it is small."]}, "run_times": {"this_property": ["r²SCAN+rVV10 single point with electric field gradients, 2 runs (9 atoms, spin-polarised): 76 s (960 k-points) and 2.1 min (2,000 k-points) on 16 vCPUs (AMD EPYC).", "r²SCAN+rVV10 single point (9 atoms, 432 k-points, spin-polarised): 42 s on 16 vCPUs (AMD EPYC).", "Together these used 66 vCPU-minutes."]}}